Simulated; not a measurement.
{"formula": "C14H9ClN4O5S", "space_group": "P-1", "property": "electric field gradients and quadrupole couplings", "method": {"name": "r²SCAN+rVV10", "program": "dft", "known_error": "In our tests on 74 crystals, 83 quadrupole couplings of various elements lay typically 10% from the measured ones, and within 25% four times in five, though small ones can be far off."}, "notes": ["The gradients are for atoms at rest. Vzz is the tensor's principal value of largest size. A coupling is the size of eQVzz/h, for the isotope's tabulated quadrupole moment Q (Stone, IAEA, INDC(NDS)-0833, 2021). A site's number counts its element's sites in the structure's order.", "Our tests had no ²H, and no ¹⁴N in a molecule. Where water or a CH₃, NH₃ or NH₄ group turns, a measured coupling is an average, and can be far smaller."], "caution": "Some of these results are doubtful; see the notes after them.", "structure": {"cell": {"a": 7.679, "b": 7.768, "c": 14.23, "alpha": 100.7, "beta": 93.02, "gamma": 118.01}, "sites": [["C", "2i", 0.0086, 0.2594, 0.025], ["C", "2i", 0.078, 0.7505, 0.1705], ["C", "2i", 0.0928, 0.2446, 0.8618], ["C", "2i", 0.1219, 0.8614, 0.3473], ["C", "2i", 0.1355, 0.2529, 0.959], ["C", "2i", 0.1658, 0.7436, 0.0098], ["C", "2i", 0.2065, 0.7444, 0.106], ["C", "2i", 0.2024, 0.6657, 0.4444], ["C", "2i", 0.2687, 0.6657, 0.5448], ["C", "2i", 0.2993, 0.8106, 0.628], ["C", "2i", 0.3056, 0.5093, 0.5527], ["C", "2i", 0.3662, 0.8, 0.7184], ["C", "2i", 0.3727, 0.503, 0.6435], ["C", "2i", 0.4048, 0.6459, 0.7272], ["H", "2i", 0.1602, 0.6358, 0.2767], ["H", "2i", 0.1848, 0.9249, 0.4929], ["H", "2i", 0.1969, 0.241, 0.8143], ["H", "2i", 0.2692, 0.743, 0.961], ["H", "2i", 0.2729, 0.9344, 0.6247], ["H", "2i", 0.2809, 0.3943, 0.4893], ["H", "2i", 0.3392, 0.7395, 0.1311], ["H", "2i", 0.3874, 0.9132, 0.782], ["H", "2i", 0.4598, 0.6361, 0.7964], ["O", "2i", 0.1786, 0.5315, 0.3753], ["O", "2i", 0.371, 0.1547, 0.9321], ["O", "2i", 0.3922, 0.2219, 0.5744], ["O", "2i", 0.4243, 0.3699, 0.0662], ["O", "2i", 0.4616, 0.325, 0.7306], ["N", "2i", 0.1216, 0.7414, 0.2662], ["N", "2i", 0.1716, 0.8221, 0.4334], ["N", "2i", 0.3229, 0.2586, 0.9883], ["N", "2i", 0.4117, 0.3391, 0.6503], ["S", "2i", 0.0768, 0.0526, 0.3521], ["Cl", "2i", 0.0548, 0.2619, 0.145]], "relaxed_in": "r²SCAN+rVV10", "starting_structure": "a measured one from the Crystallography Open Database"}, "values": {"sites": {"C1": {"Vzz_1e21_V_per_m2": -2.91, "asymmetry": 0.57}, "C2": {"Vzz_1e21_V_per_m2": -2.75, "asymmetry": 0.12}, "C3": {"Vzz_1e21_V_per_m2": 3.03, "asymmetry": 0.36}, "C4": {"Vzz_1e21_V_per_m2": -2.38, "asymmetry": 0.91}, "C5": {"Vzz_1e21_V_per_m2": 2.55, "asymmetry": 0.84}, "C6": {"Vzz_1e21_V_per_m2": 2.61, "asymmetry": 0.34}, "C7": {"Vzz_1e21_V_per_m2": 3.22, "asymmetry": 0.16}, "C8": {"Vzz_1e21_V_per_m2": 3.34, "asymmetry": 0.72}, "C9": {"Vzz_1e21_V_per_m2": 2.0, "asymmetry": 0.74}, "C10": {"Vzz_1e21_V_per_m2": 3.94, "asymmetry": 0.16}, "C11": {"Vzz_1e21_V_per_m2": 3.89, "asymmetry": 0.29}, "C12": {"Vzz_1e21_V_per_m2": 3.08, "asymmetry": 0.07}, "C13": {"Vzz_1e21_V_per_m2": -3.05, "asymmetry": 0.7}, "C14": {"Vzz_1e21_V_per_m2": 3.87, "asymmetry": 0.28}, "H1": {"Vzz_1e21_V_per_m2": 2.91, "asymmetry": 0.21, "isotope": "2H", "quadrupole_coupling_size_MHz": 0.201, "highest_NQR_line_MHz": 0.162}, "H2": {"Vzz_1e21_V_per_m2": 3.39, "asymmetry": 0.2, "isotope": "2H", "quadrupole_coupling_size_MHz": 0.234, "highest_NQR_line_MHz": 0.187}, "H3": {"Vzz_1e21_V_per_m2": 2.79, "asymmetry": 0.08, "isotope": "2H", "quadrupole_coupling_size_MHz": 0.193, "highest_NQR_line_MHz": 0.148}, "H4": {"Vzz_1e21_V_per_m2": 2.85, "asymmetry": 0.06, "isotope": "2H", "quadrupole_coupling_size_MHz": 0.197, "highest_NQR_line_MHz": 0.151}, "H5": {"Vzz_1e21_V_per_m2": 2.82, "asymmetry": 0.09, "isotope": "2H", "quadrupole_coupling_size_MHz": 0.195, "highest_NQR_line_MHz": 0.15}, "H6": {"Vzz_1e21_V_per_m2": 2.73, "asymmetry": 0.02, "isotope": "2H", "quadrupole_coupling_size_MHz": 0.188, "highest_NQR_line_MHz": 0.142}, "H7": {"Vzz_1e21_V_per_m2": 2.8, "asymmetry": 0.05, "isotope": "2H", "quadrupole_coupling_size_MHz": 0.194, "highest_NQR_line_MHz": 0.148}, "H8": {"Vzz_1e21_V_per_m2": 2.85, "asymmetry": 0.06, "isotope": "2H", "quadrupole_coupling_size_MHz": 0.197, "highest_NQR_line_MHz": 0.151}, "H9": {"Vzz_1e21_V_per_m2": 2.78, "asymmetry": 0.04, "isotope": "2H", "quadrupole_coupling_size_MHz": 0.192, "highest_NQR_line_MHz": 0.146}, "O1": {"Vzz_1e21_V_per_m2": -14.8, "asymmetry": 0.19, "isotope": "17O", "quadrupole_coupling_size_MHz": 9.19, "highest_NQR_line_MHz": 2.74}, "O2": {"Vzz_1e21_V_per_m2": -22.5, "asymmetry": 0.62, "isotope": "17O", "quadrupole_coupling_size_MHz": 13.9, "highest_NQR_line_MHz": 3.92}, "O3": {"Vzz_1e21_V_per_m2": -22.0, "asymmetry": 0.7, "isotope": "17O", "quadrupole_coupling_size_MHz": 13.6, "highest_NQR_line_MHz": 3.79}, "O4": {"Vzz_1e21_V_per_m2": -22.2, "asymmetry": 0.66, "isotope": "17O", "quadrupole_coupling_size_MHz": 13.7, "highest_NQR_line_MHz": 3.84}, "O5": {"Vzz_1e21_V_per_m2": -22.4, "asymmetry": 0.64, "isotope": "17O", "quadrupole_coupling_size_MHz": 13.8, "highest_NQR_line_MHz": 3.89}, "N1": {"Vzz_1e21_V_per_m2": -7.01, "asymmetry": 0.55, "isotope": "14N", "quadrupole_coupling_size_MHz": 3.46, "highest_NQR_line_MHz": 3.07}, "N2": {"Vzz_1e21_V_per_m2": -6.86, "asymmetry": 0.42, "isotope": "14N", "quadrupole_coupling_size_MHz": 3.39, "highest_NQR_line_MHz": 2.9}, "N3": {"Vzz_1e21_V_per_m2": -2.19, "asymmetry": 0.25, "isotope": "14N", "quadrupole_coupling_size_MHz": 1.08, "highest_NQR_line_MHz": 0.877}, "N4": {"Vzz_1e21_V_per_m2": -2.53, "asymmetry": 0.14, "isotope": "14N", "quadrupole_coupling_size_MHz": 1.25, "highest_NQR_line_MHz": 0.98}, "S": {"Vzz_1e21_V_per_m2": 19.8, "asymmetry": 0.94, "isotope": "33S", "quadrupole_coupling_size_MHz": 33.3, "highest_NQR_line_MHz": 18.9}, "Cl": {"Vzz_1e21_V_per_m2": 37.6, "asymmetry": 0.19, "Vzz_axis": "towards a neighbouring C", "isotope": "35Cl", "quadrupole_coupling_size_MHz": 74.3, "highest_NQR_line_MHz": 37.3}}}, "ground_state": {"method": "r²SCAN+rVV10", "program": "dft", "energy_above_hull_meV_per_atom": 424, "magnetic_order": "none"}, "notes_on_the_results": {"notes": ["By Löwdin's projections, Cl's p orbital along the axis of Vzz holds 1.23 electrons, and the two across it 1.92 each on average. These counts move charge from anions to cations, so they compare only between sites with like neighbours, and to about 0.03 electron. In our tests such counts followed large changes of a gradient, but not always those of about 10%.", "Where the asymmetry is near 1, Vzz's sign and axis say little.", "The remaining notes are on the crystal's structure and ground state.", "Its volume ends 7% smaller than in the measured structure from which it began. The calculation leaves out thermal and zero-point expansion.", "In our tests on crystals of molecules, so narrow a gap in r²SCAN+rVV10 was typically 25 to 40% narrower than HSE06's, which may itself be too narrow."]}, "run_times": {"this_property": ["r²SCAN+rVV10 single point with electric field gradients (68 atoms, 75 k-points): 67 s on 16 vCPUs (Intel Xeon).", "r²SCAN+rVV10 single point (68 atoms, 75 k-points): 2.2 min on 16 vCPUs (Intel Xeon).", "Together these used 53 vCPU-minutes."]}}